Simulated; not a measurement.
{"formula": "ZnSc2S4", "space_group": "Fd-3m", "property": "point defect", "of": {"defect": "F on S's site"}, "method": {"name": "r²SCAN supercell at one k-point, searched from several starting structures in PBEsol, corrected for its size, and set against HSE06's band edges", "program": "VASP 6.6.1, with our DFT code for the band edges and the permittivity, and pydefect 0.10.1 for the correction", "known_error": "Twenty donors' levels were 0.15 eV from measured ones on average, but the seven deeper than 0.1 eV were 0.4 off and the worst 1.4; formation energies were 0.5 eV off for Schottky and Frenkel pairs, nearly all in halides, and a like calculation of neutral oxygen vacancies was 0.8 eV off."}, "notes": ["Charges from +1 to −1 were calculated, in a supercell of 56 atoms whose images lie 10.5 Å apart. There, at one mean-value k-point, away from Γ, VASP relaxed ten defect structures with PBEsol, and then, with r²SCAN, the best at each charge that the defect held. A relaxation stops, often at its first step in the second functional, once it is predicted to gain under 4 meV more in the first or 8 meV in the second, and that gain is counted. One that runs out of steps may have up to 50 meV left. The size correction (after Kumagai and Oba) uses a static permittivity of 15.4.", "Only the nearest neighbours are listed, so longer bonds may be left out."], "caution": "Some of these results are doubtful; see the notes after them.", "values": {"host_band_gap_eV": 1.57, "stable_charges": [1, 0], "transition_levels": [{"charges": "+1/0", "above_valence_band_eV": 1.55, "below_conduction_band_eV": 0.02, "kind": "shallow donor"}], "formation_energy_with_fermi_level_at_valence_band_top_eV": {"+1": -1.0, "0": 0.56}, "formation_energy_with_fermi_level_in_mid_gap_eV": -0.21, "growth_for_these_energies": {"favours_the_defect": "most", "chemical_potentials_from_elements_at_0_K_eV": {"F": -4.8, "S": -1.92}, "in_equilibrium_with": ["solid Sc₂S₃ from the Materials Project", "solid ScF₃ from the Materials Project", "solid Sc₃S₄ (structure by analogy)"]}}, "structure": {"origin_choice": 2, "cell": {"a": 10.491}, "sites": [["Zn", "8a", 0.125, 0.125, 0.125], ["Sc", "16d", 0.5, 0.5, 0.5], ["S", "32e", 0.2545, 0.2545, 0.2545]], "relaxed_in": "r²SCAN", "starting_structure": "a calculated one from the Materials Project"}, "ground_state": {"method": "r²SCAN", "program": "our DFT code", "energy_above_hull_meV_per_atom": 3, "magnetic_order": "none"}, "notes_on_the_results": {"notes": ["Aligned by the mean electrostatic potential, HSE06's valence-band top lies 0.35 eV below r²SCAN's, and its conduction-band bottom 0.28 eV above r²SCAN's, whose gap is 0.94 eV with the supercell's settings. Unless it is said below, a deep level stays put while those edges move, so its depth changes by that edge's shift.", "The level (+1/0) is shallow: no deeper state of its electron was found by a search that began in PBEsol, and a hydrogen-like model with a calculated band mass of 0.32 free-electron masses binds it by roughly 0.018 eV.", "At a charge of +1, it has 3 Sc at 2.23 Å, where S had 1 Zn at 2.35 Å and 3 Sc at 2.58 Å (of which 1 Zn is now 3.87 Å away), and lies 0.7 Å off the site, and one Zn atom has moved 0.8 Å away from the defect's site.", "These energies put the crystal 3 meV per atom above its competing phases of other formulas, which is within the functional's error, so it is taken as level with them, which narrows the chemical potentials' range or fixes them.", "At a charge of −1 the extra electrons spread widely from each of the search's usual starting structures that settled in PBEsol, whose conduction band lies too low. So four distorted starting structures were relaxed again at a k-point where that band lies 0.83 eV higher. None gave a settled structure with those electrons localised in the gap. A DX centre isn't ruled out.", "F₂ is taken as no richer than at 1000 K and 1 bar, and all else is at 0 K. With the Fermi level less than 1.00 eV above the valence-band top its energy is below zero, so it would form until it had pushed the Fermi level back.", "The remaining notes are on the crystal's structure and ground state.", "Learned potentials relaxed some other structures of this formula and put them higher, and DFT didn't calculate them, so one may still be lower.", "At its size, the gap in r²SCAN is typically 20 to 40% too narrow, by our tests, and can be under half the real one."]}, "run_times": {"this_property": ["Our DFT code, r²SCAN single point (14 atoms, 3×3×3 k-mesh): 7 s on 4 vCPUs (AMD EPYC).", "Our DFT code, HSE06 single point (14 atoms, 4×4×4 k-mesh): 33 s on 16 vCPUs (AMD EPYC).", "Our DFT code, r²SCAN single point with band energies (14 atoms, 4×4×4 k-mesh, bands at 4 k-points): 10 s on 4 vCPUs (AMD EPYC).", "Our DFT code, r²SCAN DFPT Γ-point phonons, permittivity and Born charges with their ground state (14 atoms, 5×5×5 k-mesh, further k-points of its own for the field's response): 49 s on 16 vCPUs (AMD EPYC).", "pydefect, finite-size charge corrections, 9 runs: 2 s each on 4 vCPUs (Intel Xeon), summing to 18 s.", "Its runs, timed or not, include those on the perfect crystal, and any on an element, but not those behind its hull of competing phases."]}}